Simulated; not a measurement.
{"material": "amorphous Zr₁O₁.₂₂N₀.₅₂ on SiGe", "family": "amorphous insulators on silicon, germanium and other cubic channels", "design": {"channel": "SiGe", "host": "Zr", "guest": null, "share": 0.3, "nitrogen": 0.3}, "what": "one periodic stack of amorphous Zr₁O₁.₂₂N₀.₅₂ and SiGe(001), with two interfaces", "formula": "Zr45Ge44N28O64Si44", "method": "A stack is periodic, with two abrupt interfaces on SiGe(001), and has no native oxide, interlayer, hydrogen or fixed charge. The insulator has just enough extra anions to take the electrons of the faces' cut bonds. The channel is an unstrained, ordered cell of eight atoms, and not a random alloy. The insulator was melted and quenched between the faces by the learned potential PET-MAD, with every mass set to 25 u, under restraints that keep the channel whole, its back bonds free of anions, the anions apart and the film unpolarised. Then r²SCAN relaxed it for up to about eight steps at one k-point, with the channel's inner planes held, and lined up the two sides by the potentials at their atoms. The insulator's edges are medians over 6 cells of the glass alone, which PET-MAD quenched and r²SCAN relaxed. They are from PBE0 with 1/ε∞ of exact exchange, in one snapshot of PET-MAD's zero-point and 300 K vibrations. The channel's edges are HSE06's at r²SCAN's lattice, with the valence edge raised as spin–orbit coupling raises r²SCAN's. The code is our DFT code, but for the channel's lattice and spin–orbit shift and the glass's ε∞, which are VASP's.", "check_against_measurements": {"summary": "This method failed its check, against internal photoemission from one group on 12 channels and photoemission from seven groups on silicon. Between channels, a change in the insulator's conduction edge over the channel's valence edge was 0.68 eV off (root mean square), where 0.5 was allowed and predicting no change gives 0.70. A change of insulator was 0.69 eV off for electrons, against 0.64, and 0.87 for holes, against 0.92. Without silica, both were about twice as far off as predicting no change. Against internal photoemission, the conduction edges of insulators other than silica lay 0.5 eV too low on silicon, on average, and 0.5 eV too high on germanium. Barriers for holes were 0.7 eV too high on average, and Al₂O₃'s and HfO₂'s on silicon 0.9 to 2.3 eV too high. Nine of the alloy channels weren't compared, SiGe among them. The channel's gap, which the barrier for electrons subtracts, is unchecked, as are the density, the permittivity and the bonds.", "properties": {}}, "caveats": ["The potential feels no long-range field, and it sets where the ions near the interface end up, and so the interface's dipole. Melting eight pairs again in r²SCAN moved their mean barriers by up to 0.7 eV, and the standard errors leave that out.", "A stack has a gap if r²SCAN gives it over 0.3 eV at its one k-point. The others are averaged in, and the mean is unsound if they are the majority.", "By our own rule, a cell is partly crystallised if its cations' strongest Bragg peak is over half a perfect crystal's. Glassy ones have 0.15 to 0.4 of it, and some lie between.", "The hybrid's gaps of these glasses can miss those of real films by about 2 eV either way. Silica's is 9.9 eV against a measured 8.9 (Afanas'ev and Stesmans, 2000)."], "this_stack": {"electron_barrier_ev": 0.709, "hole_barrier_ev": 2.353, "r2scan_gap_at_one_k_point_ev": 1.146}, "mean_of_all_stacks": {"electron_barrier_ev": 1.036, "hole_barrier_ev": 2.025, "percent_with_a_gap": 100.0}, "partly_crystallised": false, "strongest_bragg_peak_of_the_cations": 0.197, "mean_atom_of_the_channel_faces": {"bonds_to_insulator_anions": 2.062, "bonds_to_insulator_cations": 0.062, "bonds_along_the_face": 0.0, "share_with_under_four_bonds": 0.0}, "largest_force_left_ev_angstrom": 0.228, "quench_ps": 13.8, "structure_from_learned_potential": {"lattice_angstrom": [[11.106, 0.0, 0.0], [0.0, 11.106, 0.0], [0.0, 0.0, 30.357]], "sites_fractional": [["Si", 0.9841, 0.97, 0.4524], ["Ge", 0.2819, 0.2744, 0.4652], ["Si", 0.9809, 0.4872, 0.4639], ["Ge", 0.2767, 0.791, 0.4533], ["Si", 0.4924, 0.9839, 0.4602], ["Ge", 0.7756, 0.2744, 0.466], ["Si", 0.4841, 0.4895, 0.4591], ["Ge", 0.7756, 0.7608, 0.4459], ["Si", 0.1222, 0.3724, 0.4194], ["Ge", 0.3934, 0.1349, 0.4151], ["Si", 0.1265, 0.8799, 0.4061], ["Ge", 0.3812, 0.6283, 0.4129], ["Si", 0.625, 0.3779, 0.416], ["Ge", 0.8858, 0.1314, 0.4149], ["Si", 0.6173, 0.8743, 0.411], ["Ge", 0.8966, 0.6175, 0.4077], ["Si", 0.0081, 0.2534, 0.368], ["Ge", 0.2562, 0.0131, 0.3667], ["Si", 0.0092, 0.7508, 0.3632], ["Ge", 0.2427, 0.5012, 0.3696], ["Si", 0.51, 0.2547, 0.3669], ["Ge", 0.7471, 0.0068, 0.3683], ["Si", 0.5029, 0.7488, 0.3652], ["Ge", 0.7487, 0.5005, 0.3672], ["Si", 0.1223, 0.125, 0.3201], ["Ge", 0.3778, 0.375, 0.3201], ["Si", 0.1223, 0.625, 0.3201], ["Ge", 0.3778, 0.875, 0.3201], ["Si", 0.6223, 0.125, 0.3201], ["Ge", 0.8778, 0.375, 0.3201], ["Si", 0.6223, 0.625, 0.3201], ["Ge", 0.8778, 0.875, 0.3201], ["Si", 0.0027, 0.0, 0.2744], ["Ge", 0.2472, 0.25, 0.2744], ["Si", 0.0027, 0.5, 0.2744], ["Ge", 0.2472, 0.75, 0.2744], ["Si", 0.5027, 0.0, 0.2744], ["Ge", 0.7472, 0.25, 0.2744], ["Si", 0.5027, 0.5, 0.2744], ["Ge", 0.7472, 0.75, 0.2744], ["Si", 0.1223, 0.375, 0.2287], ["Ge", 0.3778, 0.125, 0.2287], ["Si", 0.1223, 0.875, 0.2287], ["Ge", 0.3778, 0.625, 0.2287], ["Si", 0.6223, 0.375, 0.2287], ["Ge", 0.8778, 0.125, 0.2287], ["Si", 0.6223, 0.875, 0.2287], ["Ge", 0.8778, 0.625, 0.2287], ["Si", 0.0027, 0.25, 0.1829], ["Ge", 0.2472, 0.0, 0.1829], ["Si", 0.0027, 0.75, 0.1829], ["Ge", 0.2472, 0.5, 0.1829], ["Si", 0.5027, 0.25, 0.1829], ["Ge", 0.7472, 0.0, 0.1829], ["Si", 0.5027, 0.75, 0.1829], ["Ge", 0.7472, 0.5, 0.1829], ["Si", 0.1223, 0.125, 0.1372], ["Ge", 0.3778, 0.375, 0.1372], ["Si", 0.1223, 0.625, 0.1372], ["Ge", 0.3778, 0.875, 0.1372], ["Si", 0.6223, 0.125, 0.1372], ["Ge", 0.8778, 0.375, 0.1372], ["Si", 0.6223, 0.625, 0.1372], ["Ge", 0.8778, 0.875, 0.1372], ["Si", 0.0056, 0.0012, 0.0917], ["Ge", 0.2471, 0.2473, 0.0934], ["Si", 0.0017, 0.5025, 0.0903], ["Ge", 0.2431, 0.7551, 0.0861], ["Si", 0.5045, 0.0021, 0.0892], ["Ge", 0.7467, 0.2506, 0.0884], ["Si", 0.4951, 0.5076, 0.0911], ["Ge", 0.7542, 0.746, 0.0891], ["Si", 0.1246, 0.3718, 0.0487], ["Ge", 0.3747, 0.1307, 0.046], ["Si", 0.1084, 0.8829, 0.0393], ["Ge", 0.3826, 0.6333, 0.0393], ["Si", 0.6097, 0.3798, 0.0462], ["Ge", 0.8961, 0.1315, 0.0442], ["Si", 0.6346, 0.8803, 0.0438], ["Ge", 0.8836, 0.6224, 0.0391], ["Si", 0.0222, 0.2522, 0.9959], ["Ge", 0.2269, 0.0414, 0.9953], ["Si", 0.9996, 0.752, 0.9835], ["Ge", 0.2642, 0.4695, 0.9993], ["Si", 0.477, 0.2701, 1.0], ["Ge", 0.7922, 0.9868, 0.9961], ["Si", 0.5327, 0.7531, 0.9951], ["Ge", 0.7073, 0.5164, 0.995], ["O", 0.063, 0.9724, 0.919], ["O", 0.184, 0.8927, 0.6831], ["N", 0.0005, 0.0388, 0.7299], ["N", 0.8146, 0.8547, 0.8669], ["Zr", 0.6524, 0.101, 0.8292], ["N", 0.1619, 0.0315, 0.5811], ["Zr", 0.7159, 0.5609, 0.5377], ["N", 0.1315, 0.1687, 0.9704], ["O", 0.9489, 0.2681, 0.7196], ["O", 0.1375, 0.7511, 0.9632], ["Zr", 0.0026, 0.4483, 0.7472], ["O", 0.5694, 0.218, 0.697], ["N", 0.3091, 0.1336, 0.7339], ["N", 0.3847, 0.395, 0.4857], ["Zr", 0.4726, 0.3209, 0.8449], ["Zr", 0.7626, 0.8311, 0.6162], ["Zr", 0.918, 0.749, 0.8199], ["O", 0.2648, 0.8057, 0.8722], ["Zr", 0.7864, 0.7224, 0.9188], ["N", 0.6233, 0.947, 0.6057], ["O", 0.9357, 0.323, 0.9598], ["O", 0.3447, 0.1779, 0.8764], ["Zr", 0.6483, 0.57, 0.6449], ["O", 0.8604, 0.6186, 0.869], ["N", 0.8638, 0.3742, 0.8778], ["Zr", 0.2238, 0.0086, 0.5172], ["N", 0.8613, 0.485, 0.7037], ["Zr", 0.2956, 0.798, 0.9349], ["O", 0.1025, 0.554, 0.8678], ["O", 0.0443, 0.5538, 0.5055], ["O", 0.627, 0.6947, 0.8861], ["O", 0.4238, 0.1246, 0.6395], ["Zr", 0.9054, 0.0001, 0.8956], ["O", 0.8944, 0.3022, 0.6377], ["N", 0.1397, 0.165, 0.6634], ["O", 0.6138, 0.3945, 0.7504], ["O", 0.804, 0.9097, 0.5549], ["O", 0.4559, 0.9526, 0.7012], ["O", 0.8183, 0.1387, 0.8593], ["N", 0.4779, 0.5214, 0.6187], ["N", 0.0464, 0.0026, 0.5012], ["Zr", 0.17, 0.1209, 0.9047], ["Zr", 0.2726, 0.7386, 0.8134], ["O", 0.9418, 0.6418, 0.9469], ["O", 0.7073, 0.8801, 0.6885], ["Zr", 0.5545, 0.5584, 0.7791], ["O", 0.2806, 0.6278, 0.6677], ["O", 0.5744, 0.028, 0.5022], ["N", 0.5953, 0.4684, 0.8421], ["O", 0.429, 0.6546, 0.7385], ["Zr", 0.2877, 0.5307, 0.7281], ["O", 0.4666, 0.848, 0.962], ["Zr", 0.5556, 0.7956, 0.7184], ["O", 0.7879, 0.074, 0.9438], ["O", 0.4968, 0.1766, 0.7956], ["O", 0.6464, 0.6255, 0.7096], ["N", 0.2368, 0.1927, 0.5156], ["Zr", 0.2845, 0.0479, 0.6705], ["Zr", 0.0133, 0.4758, 0.9178], ["O", 0.4596, 0.7055, 0.8201], ["O", 0.6703, 0.3864, 0.6503], ["N", 0.3464, 0.3256, 0.593], ["O", 0.0146, 0.788, 0.5733], ["Zr", 0.9601, 0.258, 0.8372], ["Zr", 0.4643, 0.0782, 0.9115], ["Zr", 0.9421, 0.1236, 0.6562], ["Zr", 0.5988, 0.0496, 0.6594], ["Zr", 0.1939, 0.2207, 0.5826], ["O", 0.833, 0.4814, 0.5856], ["N", 0.5972, 0.22, 0.8785], ["O", 0.8712, 0.8811, 0.4618], ["Zr", 0.533, 0.5529, 0.9104], ["O", 0.5425, 0.5605, 0.5029], ["N", 0.8825, 0.8342, 0.7607], ["N", 0.3649, 0.9156, 0.4777], ["O", 0.2902, 0.5672, 0.5695], ["N", 0.7008, 0.6686, 0.7907], ["Zr", 0.9816, 0.9731, 0.5644], ["N", 0.3001, 0.0063, 0.9392], ["O", 0.3833, 0.411, 0.7837], ["O", 0.3856, 0.3709, 0.9774], ["N", 0.6004, 0.927, 0.7715], ["O", 0.5379, 0.1815, 0.963], ["N", 0.7732, 0.1123, 0.6835], ["Zr", 0.7566, 0.2964, 0.72], ["Zr", 0.1146, 0.1909, 0.7306], ["Zr", 0.3864, 0.6874, 0.6203], ["O", 0.1568, 0.4782, 0.9555], ["O", 0.0167, 0.7298, 0.7005], ["O", 0.2001, 0.7671, 0.5049], ["Zr", 0.4222, 0.0082, 0.7691], ["O", 0.1013, 0.3708, 0.6014], ["Zr", 0.0696, 0.8692, 0.7417], ["O", 0.7476, 0.1479, 0.7702], ["O", 0.3889, 0.6397, 0.9296], ["N", 0.1236, 0.4536, 0.6948], ["O", 0.9398, 0.9253, 0.6359], ["Zr", 0.2381, 0.458, 0.634], ["O", 0.0795, 0.6003, 0.6181], ["O", 0.6315, 0.1845, 0.6035], ["O", 0.6752, 0.6759, 0.5855], ["O", 0.0869, 0.8044, 0.8059], ["O", 0.6186, 0.4031, 0.5588], ["O", 0.2926, 0.8843, 0.7736], ["N", 0.202, 0.5749, 0.7855], ["Zr", 0.7456, 0.2774, 0.9189], ["O", 0.0399, 0.0982, 0.8533], ["Zr", 0.4414, 0.2842, 0.738], ["N", 0.672, 0.4353, 0.9413], ["Zr", 0.8291, 0.6693, 0.7246], ["O", 0.7541, 0.2189, 0.522], ["Zr", 0.1318, 0.6603, 0.5494], ["O", 0.8596, 0.4141, 0.4835], ["N", 0.6371, 0.6583, 0.9697], ["O", 0.104, 0.316, 0.8783], ["Zr", 0.4922, 0.314, 0.6391], ["Zr", 0.6082, 0.8085, 0.8327], ["O", 0.8551, 0.3616, 0.7891], ["N", 0.3702, 0.3839, 0.6873], ["O", 0.8187, 0.6756, 0.652], ["O", 0.5297, 0.7479, 0.6525], ["Zr", 0.684, 0.0481, 0.5538], ["Zr", 0.7992, 0.9948, 0.7379], ["O", 0.8793, 0.8515, 0.9645], ["Zr", 0.0861, 0.7852, 0.6398], ["Zr", 0.4332, 0.4493, 0.5515], ["Zr", 0.2065, 0.4408, 0.8369], ["N", 0.5422, 0.9734, 0.86], ["O", 0.7648, 0.6817, 0.4963], ["O", 0.9247, 0.5912, 0.7818], ["O", 0.1022, 0.3197, 0.7896], ["O", 0.3605, 0.4387, 0.8734], ["Zr", 0.782, 0.4897, 0.8308], ["O", 0.2408, 0.7824, 0.6], ["Zr", 0.9547, 0.4769, 0.6434], ["Zr", 0.7682, 0.3011, 0.588], ["O", 0.8783, 0.1229, 0.5875]]}, "structure_after_r2scan": {"lattice_angstrom": [[11.106, 0.0, 0.0], [0.0, 11.106, 0.0], [0.0, 0.0, 30.357]], "sites_fractional": [["Si", 0.9785, 0.9659, 0.4553], ["Ge", 0.2758, 0.2638, 0.4645], ["Si", 0.9765, 0.483, 0.464], ["Ge", 0.2743, 0.7847, 0.4546], ["Si", 0.4871, 0.9788, 0.4602], ["Ge", 0.7693, 0.2717, 0.466], ["Si", 0.4773, 0.4778, 0.4589], ["Ge", 0.7711, 0.7583, 0.4476], ["Si", 0.1179, 0.3666, 0.42], ["Ge", 0.3901, 0.1299, 0.4148], ["Si", 0.1226, 0.8757, 0.4085], ["Ge", 0.3786, 0.6237, 0.4137], ["Si", 0.6209, 0.3727, 0.4157], ["Ge", 0.8838, 0.1289, 0.4164], ["Si", 0.614, 0.8697, 0.4119], ["Ge", 0.8932, 0.6178, 0.4088], ["Si", 0.0044, 0.2505, 0.3677], ["Ge", 0.2522, 0.0079, 0.367], ["Si", 0.0072, 0.7491, 0.3635], ["Ge", 0.2395, 0.4978, 0.3697], ["Si", 0.5062, 0.2507, 0.3662], ["Ge", 0.7449, 0.0032, 0.3688], ["Si", 0.5001, 0.7461, 0.3653], ["Ge", 0.747, 0.4979, 0.3673], ["Si", 0.1223, 0.125, 0.3201], ["Ge", 0.3778, 0.375, 0.3201], ["Si", 0.1223, 0.625, 0.3201], ["Ge", 0.3778, 0.875, 0.3201], ["Si", 0.6223, 0.125, 0.3201], ["Ge", 0.8778, 0.375, 0.3201], ["Si", 0.6223, 0.625, 0.3201], ["Ge", 0.8778, 0.875, 0.3201], ["Si", 0.0027, 0.0, 0.2744], ["Ge", 0.2472, 0.25, 0.2744], ["Si", 0.0027, 0.5, 0.2744], ["Ge", 0.2472, 0.75, 0.2744], ["Si", 0.5027, 0.0, 0.2744], ["Ge", 0.7472, 0.25, 0.2744], ["Si", 0.5027, 0.5, 0.2744], ["Ge", 0.7472, 0.75, 0.2744], ["Si", 0.1223, 0.375, 0.2287], ["Ge", 0.3778, 0.125, 0.2287], ["Si", 0.1223, 0.875, 0.2287], ["Ge", 0.3778, 0.625, 0.2287], ["Si", 0.6223, 0.375, 0.2287], ["Ge", 0.8778, 0.125, 0.2287], ["Si", 0.6223, 0.875, 0.2287], ["Ge", 0.8778, 0.625, 0.2287], ["Si", 0.0027, 0.25, 0.1829], ["Ge", 0.2472, 0.0, 0.1829], ["Si", 0.0027, 0.75, 0.1829], ["Ge", 0.2472, 0.5, 0.1829], ["Si", 0.5027, 0.25, 0.1829], ["Ge", 0.7472, 0.0, 0.1829], ["Si", 0.5027, 0.75, 0.1829], ["Ge", 0.7472, 0.5, 0.1829], ["Si", 0.1223, 0.125, 0.1372], ["Ge", 0.3778, 0.375, 0.1372], ["Si", 0.1223, 0.625, 0.1372], ["Ge", 0.3778, 0.875, 0.1372], ["Si", 0.6223, 0.125, 0.1372], ["Ge", 0.8778, 0.375, 0.1372], ["Si", 0.6223, 0.625, 0.1372], ["Ge", 0.8778, 0.875, 0.1372], ["Si", 0.0029, 0.0032, 0.0919], ["Ge", 0.2503, 0.2451, 0.0945], ["Si", 0.0028, 0.5008, 0.0905], ["Ge", 0.2409, 0.7547, 0.0872], ["Si", 0.5059, 0.9999, 0.0899], ["Ge", 0.748, 0.248, 0.0895], ["Si", 0.4956, 0.5061, 0.0916], ["Ge", 0.7558, 0.7432, 0.0889], ["Si", 0.1294, 0.3702, 0.0502], ["Ge", 0.3745, 0.1251, 0.0466], ["Si", 0.1003, 0.8763, 0.0414], ["Ge", 0.3835, 0.6349, 0.0403], ["Si", 0.6095, 0.3729, 0.0486], ["Ge", 0.8945, 0.1336, 0.0425], ["Si", 0.6323, 0.8754, 0.044], ["Ge", 0.8815, 0.6139, 0.0384], ["Si", 0.0314, 0.2545, 0.9968], ["Ge", 0.2206, 0.0283, 0.0016], ["Si", 0.992, 0.7442, 0.9855], ["Ge", 0.2725, 0.468, 0.0022], ["Si", 0.4788, 0.2649, 0.0017], ["Ge", 0.7917, 0.9764, 0.9979], ["Si", 0.5332, 0.7471, 0.9951], ["Ge", 0.7013, 0.5046, 0.9962], ["O", 0.0502, 0.9467, 0.9237], ["O", 0.1644, 0.8761, 0.685], ["N", 0.9883, 0.0137, 0.7333], ["N", 0.8093, 0.8258, 0.8731], ["Zr", 0.6251, 0.0546, 0.8281], ["N", 0.1776, 0.019, 0.586], ["Zr", 0.7128, 0.5468, 0.5354], ["N", 0.1324, 0.1574, 0.9734], ["O", 0.9311, 0.2444, 0.7175], ["O", 0.135, 0.7378, 0.9689], ["Zr", 0.9922, 0.4285, 0.7474], ["O", 0.5519, 0.1958, 0.6983], ["N", 0.2854, 0.1099, 0.7327], ["N", 0.378, 0.3848, 0.4862], ["Zr", 0.4489, 0.2779, 0.8467], ["Zr", 0.7244, 0.8086, 0.6169], ["Zr", 0.8732, 0.7247, 0.8194], ["O", 0.2581, 0.8088, 0.8752], ["Zr", 0.7761, 0.695, 0.9199], ["N", 0.5967, 0.9375, 0.6053], ["O", 0.965, 0.3422, 0.9608], ["O", 0.3347, 0.1404, 0.8821], ["Zr", 0.6464, 0.5451, 0.6436], ["O", 0.8484, 0.5835, 0.8699], ["N", 0.8251, 0.3261, 0.8762], ["Zr", 0.2183, 0.9857, 0.5202], ["N", 0.8587, 0.4665, 0.7003], ["Zr", 0.2892, 0.7793, 0.9378], ["O", 0.1435, 0.5671, 0.8678], ["O", 0.0432, 0.5446, 0.5062], ["O", 0.6152, 0.6581, 0.8864], ["O", 0.409, 0.1051, 0.642], ["Zr", 0.8943, 0.9782, 0.8965], ["O", 0.8931, 0.2831, 0.6316], ["N", 0.1175, 0.1452, 0.6615], ["O", 0.5967, 0.3671, 0.7535], ["O", 0.7844, 0.8875, 0.5579], ["O", 0.4349, 0.9166, 0.7012], ["O", 0.8039, 0.0868, 0.8497], ["N", 0.468, 0.4994, 0.6228], ["N", 0.0384, 0.9903, 0.5057], ["Zr", 0.1652, 0.0847, 0.9115], ["Zr", 0.2187, 0.7033, 0.8255], ["O", 0.9451, 0.6375, 0.9451], ["O", 0.6842, 0.8729, 0.6907], ["Zr", 0.5312, 0.5242, 0.7822], ["O", 0.2748, 0.6069, 0.6686], ["O", 0.5688, 0.0246, 0.502], ["N", 0.572, 0.4329, 0.8454], ["O", 0.4217, 0.6258, 0.7388], ["Zr", 0.2725, 0.5079, 0.728], ["O", 0.4691, 0.838, 0.9597], ["Zr", 0.5474, 0.7657, 0.7228], ["O", 0.7813, 0.0632, 0.9443], ["O", 0.466, 0.1369, 0.7966], ["O", 0.6439, 0.6009, 0.709], ["N", 0.2306, 0.1727, 0.5134], ["Zr", 0.2525, 0.0225, 0.6572], ["Zr", 0.035, 0.4784, 0.9196], ["O", 0.4102, 0.6561, 0.8251], ["O", 0.6626, 0.3612, 0.6532], ["N", 0.3422, 0.3083, 0.5916], ["O", 0.0119, 0.7724, 0.5734], ["Zr", 0.935, 0.2298, 0.836], ["Zr", 0.4607, 0.0412, 0.9179], ["Zr", 0.9266, 0.1091, 0.6528], ["Zr", 0.5772, 0.0275, 0.6621], ["Zr", 0.1894, 0.2104, 0.5779], ["O", 0.8164, 0.4711, 0.5891], ["N", 0.5797, 0.179, 0.8781], ["O", 0.8607, 0.883, 0.4649], ["Zr", 0.5159, 0.5195, 0.9107], ["O", 0.5413, 0.544, 0.5024], ["N", 0.8593, 0.8115, 0.7588], ["N", 0.3624, 0.9086, 0.4794], ["O", 0.2914, 0.5572, 0.5707], ["N", 0.6605, 0.6513, 0.7942], ["Zr", 0.958, 0.9466, 0.5645], ["N", 0.2906, 0.9789, 0.9471], ["O", 0.3582, 0.3799, 0.785], ["O", 0.3918, 0.3693, 0.9786], ["N", 0.5493, 0.8886, 0.779], ["O", 0.5419, 0.1754, 0.9645], ["N", 0.76, 0.0984, 0.6821], ["Zr", 0.7391, 0.2713, 0.7211], ["Zr", 0.1, 0.1655, 0.7293], ["Zr", 0.3846, 0.6707, 0.6229], ["O", 0.1742, 0.4834, 0.9556], ["O", 0.0083, 0.7062, 0.702], ["O", 0.1988, 0.7632, 0.5078], ["Zr", 0.3776, 0.9684, 0.7636], ["O", 0.1006, 0.3591, 0.5995], ["Zr", 0.0571, 0.8422, 0.7455], ["O", 0.7188, 0.1159, 0.7683], ["O", 0.3834, 0.6243, 0.9303], ["N", 0.1131, 0.4317, 0.6927], ["O", 0.9354, 0.9132, 0.6355], ["Zr", 0.2375, 0.4407, 0.634], ["O", 0.0744, 0.5849, 0.6175], ["O", 0.6174, 0.1717, 0.6031], ["O", 0.6592, 0.6572, 0.5834], ["O", 0.0475, 0.7728, 0.8121], ["O", 0.6103, 0.3951, 0.5618], ["O", 0.2448, 0.8476, 0.776], ["N", 0.1634, 0.5395, 0.7802], ["Zr", 0.7072, 0.2475, 0.9207], ["O", 0.0311, 0.092, 0.8623], ["Zr", 0.4178, 0.2517, 0.7386], ["N", 0.6588, 0.4169, 0.9438], ["Zr", 0.8225, 0.6465, 0.7213], ["O", 0.7456, 0.2164, 0.5219], ["Zr", 0.1323, 0.6477, 0.5508], ["O", 0.852, 0.414, 0.4845], ["N", 0.6325, 0.6464, 0.972], ["O", 0.0695, 0.3386, 0.8725], ["Zr", 0.4838, 0.294, 0.6402], ["Zr", 0.5497, 0.7683, 0.8371], ["O", 0.8388, 0.3363, 0.7875], ["N", 0.3554, 0.3589, 0.6879], ["O", 0.8055, 0.6698, 0.6518], ["O", 0.5381, 0.7254, 0.6515], ["Zr", 0.6715, 0.0367, 0.5553], ["Zr", 0.7987, 0.9809, 0.7356], ["O", 0.8671, 0.839, 0.9683], ["Zr", 0.0728, 0.7672, 0.6415], ["Zr", 0.4293, 0.435, 0.5517], ["Zr", 0.1953, 0.4172, 0.8326], ["N", 0.5366, 0.9362, 0.8705], ["O", 0.7613, 0.6763, 0.4978], ["O", 0.8949, 0.5659, 0.7814], ["O", 0.0844, 0.2896, 0.7872], ["O", 0.3415, 0.398, 0.8747], ["Zr", 0.7601, 0.4525, 0.834], ["O", 0.2343, 0.7676, 0.6049], ["Zr", 0.9585, 0.4525, 0.6427], ["Zr", 0.7544, 0.2885, 0.5877], ["O", 0.8572, 0.1, 0.5853]]}, "definitions": "The barrier for holes is the channel's valence edge less the insulator's, and that for electrons is the insulator's conduction edge less the channel's. By our own rule, the glass's valence edge passes over one filled level for every 20 anions, which in oxides usually puts it 0.2 to 0.7 eV under the highest, and with nitrogen can put it further. Its conduction edge passes over up to as many empty levels that are spread over fewer than ten atoms.", "run_times": ["r²SCAN and HSE06 on the channel's crystal in our DFT code (8 atoms): 40 s on 16 vCPUs (AMD EPYC).", "melt, quench and vibrations of the glass with PET-MAD, 6 runs (104 atoms): 971 to 1,063 s each on 4 vCPUs (Intel Xeon).", "r²SCAN relaxation of the glass in our DFT code, 6 runs (104 atoms): 170 to 737 s each on 16 vCPUs (AMD EPYC, Intel Xeon).", "levels of the glass in our DFT code, once with HSE06 and twice with dielectric-dependent PBE0, 6 runs (104 atoms): 196 to 288 s each on 16 vCPUs (AMD EPYC).", "melt and quench of the insulator on the channel with PET-MAD, 10 runs (225 atoms): 432 to 1,159 s each on 16 vCPUs (AMD EPYC, Intel Xeon).", "r²SCAN relaxation of the stack in our DFT code, 10 runs (225 atoms): 175 to 438 s each on 16 vCPUs (AMD EPYC, Intel Xeon)."]}